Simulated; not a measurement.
{"formula": "Mg3BN3", "space_group": "P6_3/mmc", "property": "barrier to an ion's migration", "of": {"ion": "Mg", "charge": 2, "mechanism": "vacancy", "path": "the easiest"}, "method": {"name": "HSE06 in a supercell, on paths from nudged elastic bands in the learned potential PET-MAD", "program": "The DFT code, with UPET 0.3.1 and ASE 3.30 for the paths", "known_error": "In our tests on 21 barriers of charged defects in insulators, nearly all of them vacancies, HSE06 missed the measured one by 0.16 eV on average and was too low in 17, where r²SCAN missed by 0.13 eV."}, "notes": ["The barrier is the least energy, above the lowest form of one isolated vacancy, at which the hops that were found join into an endless path. The energy to make the vacancy, its binding to other defects, and zero-point motion are left out.", "The supercell has 126 atoms and repeats every 10.6 Å, with the crystal's lattice held. The vacancy is made by removing Mg²⁺, against a uniform background charge, so no polaron goes with it. The lattice is r²SCAN's, and HSE06's own could give another barrier. The potential has no notion of charge, so its own energies may be those of another charge.", "The potential's own figures and the size corrections come from structures that the learned potential PET-MAD relaxed and DFT didn't. The potential was trained on r²SCAN, and has no notion of charge.", "Each energy has its own size correction, for the strain between the defect and its periodic copies, which the potential finds in a cell of 252 atoms. The nearest copies lie hardly farther off in the larger cell, so it shows only part of the strain. By a sum over point charges, the charge's interaction with its copies makes the barrier too high by about 0.9 eV divided by the static permittivity, which wasn't calculated.", "HSE06 samples the supercell's whole zone with one special k-point.", "An element's sites are numbered in the order in which the structure lists them.", "The search follows a limited number of forms and hops, and can miss a lower path.", "Fixed settings of the search for hops, unless a run says otherwise: BFGS relaxes the defect's forms to 0.015 eV/Å or for 150 steps, whichever comes first. Each hop is first relaxed halfway along, in up to 5 of the roomiest ways past the atoms in between. Only hops that may bear on a barrier, and a few more, get a band, by one of those ways. Another way gets one only if its middle lies below that band's top, so a lower way can be missed. A band starts with 5 to 9 images between its ends, and has springs of 1 eV/Å² and the improved tangent. FIRE moves it to 0.3 eV/Å or for 25 steps, and then, with its top image climbing and looser limits for the others, to 0.04 eV/Å or for 80 steps. A band that passes a resting place is split there. A top image that hasn't settled is then moved on its own, by BFGS. A hop is given up if its ends relax to other places, if over 0.12 eV/Å is left on its top image, or if an atom jumps over 2.2 Å between images. In a larger cell BFGS relaxes each form and saddle to 0.01 eV/Å or for 110 steps, with a saddle kept from moving along its band. Any band still running 120 minutes into the search is stopped, and so is any relaxation at 180 minutes.", "Fixed settings of DFT's correction of a hop: it takes up to 10 quasi-Newton steps, which start from the potential's force constants and move no atom over 0.2 Å. They end once the next is predicted to change the energy by under 0.02 eV, or 0.06 after the last that is allowed, and that change is added. A saddle whose first forces reach 0.15 eV/Å (rms) is also tested by a step off it, if any step is left. HSE06 takes its own such steps after the semilocal functional's, from that one's geometry and force constants wherever it has settled the cell.", "The remaining notes are on the crystal's structure and ground state.", "The gap in r²SCAN is typically 20 to 30% too narrow, by our tests."], "caution": "Some of these results are doubtful; see the notes after them.", "structure": {"cell": {"a": 3.535, "c": 16.006}, "sites": [["Mg", "2b", 0, 0, 0.25], ["Mg", "4f", "1/3", "2/3", 0.1227], ["B", "2a", 0, 0, 0], ["N", "2c", "1/3", "2/3", 0.25], ["N", "4e", 0, 0, 0.0837]], "relaxed_in": "r²SCAN", "starting_structure": "a measured one from the Crystallography Open Database"}, "values": {"barrier_eV": 1.04, "path_crosses_the_crystal": "in the ab plane", "hops_calculated_in_DFT": [{"between": "Mg2 and Mg2", "length_Å": 3.53, "direction": "along a", "saddle_above_the_lowest_form_eV": 1.04}], "neighbours_of_the_moving_ion": {"at_the_limiting_saddle": "3 N at 2.01 to 2.28 Å, 2 more N at 2.60 to 2.64 Å and 3 B at 2.97 to 3.32 Å", "nearest_other_atom_there": "Mg at 2.52 Å", "nearest_N_there_had_they_not_moved": "1.74 to 2.42 Å", "nearest_N_when_it_is_on_its_lattice_site": "4 at 2.04 to 2.13 Å"}, "size_correction_in_the_barrier_eV": -0.02, "by_the_learned_potential_alone": {"barrier_eV": 1.03, "energies_along_the_limiting_hop_without_size_correction_eV": [0.0, 0.12, 0.53, 1.0, 1.05, 0.99, 0.47, 0.09, 0.0], "limiting_hop_bows_by_Å": 0.6}}, "ground_state": {"method": "r²SCAN", "program": "dft", "energy_above_hull_meV_per_atom": 16, "magnetic_order": "none"}, "notes_on_the_results": {"notes": ["In PET-MAD the perfect supercell is slightly unstable: relaxed from small random shifts, its atoms end up to 0.16 Å from their sites, and its energy falls by 0.2 meV per atom, or 0.03 eV in all. The hops are those of the distorted supercell, with one of each kind standing for the rest.", "As the potential relaxes it, without DFT, the vacancy is lowest at Mg2. It is 1.16 eV higher at Mg1.", "For comparison, r²SCAN by the DFT code puts the limiting saddle 1.05 eV above the same form of the vacancy, with the same correction for the cell's size, where HSE06 has 1.04.", "On the vacancy as r²SCAN had relaxed it, HSE06 found forces of 0.12 eV/Å (rms), and took 1 step, which moved atoms by up to 0.02 Å. On the saddle as r²SCAN had relaxed it, HSE06 found forces of 0.12 eV/Å (rms), for which the change from relaxing, under 0.02 eV, was only estimated.", "Of 7 candidate hops, the potential has a finished band for each. With no correction for the cell's size, it has the limiting hop's top at 1.05 eV. The lowest hops that this calculation left to the potential are one from Mg2 to Mg1, of 2.88 Å, with its top at 1.77 eV; one from Mg1 to Mg1, of 3.53 Å along a, at 2.79 eV; one from Mg2 to Mg1, of 4.56 Å, at 3.04 eV.", "HSE06's barrier was sought only for the easiest path. In the semilocal functional, the easiest path takes 1.05 eV, and joining hops into one network in all three directions takes 3.06 eV, by a calculation that rests partly on structures which only the potential relaxed.", "In the supercell the potential has 1.05 eV for the saddle that limits its own easiest path, and on the same structures, with no atom moved, a second potential, PET-OMat, has 1.07 eV.", "The remaining notes are on the crystal's structure and ground state.", "Only estimates put some other structures of this formula higher, so one may still be lower. They rest partly on a stored DFT result in the DFT code's r²SCAN+rVV10, shifted by a fit to the scale of the DFT code's r²SCAN, and partly on a structure that a learned potential relaxed, and DFT didn't."]}, "run_times": {"this_property": ["HSE06 single point, 4 runs: from 12 s (14 atoms, 54 k-points) to 2.1 min (125 atoms, 1 k-point, charged cell) on 16 vCPUs (AMD EPYC), summing to 5.8 min.", "r²SCAN single point (14 atoms, 54 k-points): 7 s on 4 vCPUs (AMD EPYC).", "r²SCAN single point, 4 runs (125 atoms, 1 k-point, charged cell): 14 to 22 s each on 16 vCPUs (AMD EPYC), summing to 68 s.", "The learned potential PET-MAD, relaxations and nudged elastic bands for a vacancy's hops, then single points of the smaller cell in PET-OMat (125 atoms, at least 7 paths, minima and saddles relaxed again with 251 atoms): 16 min on 16 vCPUs (Intel Xeon).", "The learned potential PET-MAD, finite-difference Hessian to precondition DFT's steps, 2 runs (125 atoms): 3.4 to 3.6 min each on 4 vCPUs (AMD EPYC).", "Together these used 6.6 vCPU-hours."]}}